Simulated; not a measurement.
{"film": "amorphous Y₂O₃", "guest": "Ba", "method": "Plane-wave PAW DFT in our DFT code, at Γ, in fixed periodic cells with one added atom of the guest. Many starts were proposed by a learned potential, and r²SCAN found every structure here, with a cutoff of 330 eV, coarse grids and a held total spin. Energies are single points at those structures, with a free spin and the program's search for lower electronic states, in r²SCAN, r²SCAN+rVV10 and PBEsol at 570 eV, and in HSE06 and DD-PBE0 at 510 eV. (The cutoffs are smooth, and the program's warnings quote their upper ends, 10% higher.) Another method may prefer another site, spin or path than r²SCAN's. DD-PBE0 is PBE0 with 1/ε∞ of exact exchange, here 0.26. A full shell with a wide gap was tested for a magnetic state only in r²SCAN. There is no spin–orbit coupling, and no thermal or zero-point term. A cell's highest filled and lowest empty Kohn–Sham levels are given where they lie at the guest, shifted for its images, which can put them outside the gap.", "cells": "The film is modelled by 6 periodic cells, with no surface, which were chosen from 12 for a low energy and a wide gap. First the learned potential PET-MAD-S 1.6 quenched them from the melt at a median rate of about 600 K/ps, with springs to keep hot anions from pairing. r²SCAN, in an earlier build of our DFT code, then aged each by keeping whichever of over 100 local disturbances lowered it, and r²SCAN+rVV10 relaxed it to zero stress. This record uses 1 of them. Cell 1 is left out, as its film partly crystallised during the searches.", "check_against_measurements": "We found no measured energy of solution or charge level to check these against. Ten ions' bonds in silica, two silicate glasses and As₂Se₃ were a mean of 3.7% from those in X-ray absorption, and mostly too long, which missed our mark of 3%. The measured ions have compensating charges nearby, which these lack, and six are in a glass of another composition.", "known_errors": "Cells scatter by a median 0.14 eV, and in 10 trials another seed's first search moved the stablest energy by a mean of 0.15 eV (each about 6% of a typical one), and at worst by 0.65 eV. In cells four times as large, 9 energies at charge +1 moved by a mean of 0.02 eV (about 1%), 16 at +2 by 0.10 eV (2%), and 10 at higher charges by 0.25 eV (5%), and at worst by 0.53 eV. About a tenth of charged sites have a potential that is centred away from the guest, and can be further off. VASP's r²SCAN, at the same structures, differed from 21 energies of solution by a mean of 0.04 eV (1.5%). A search twice as hard found a site over 0.1 eV lower for 16 of 81 charges, and ended that much higher for 3. Real films have rarer and deeper sites, and other defects, than a few small cells do, and their density may differ.", "film_alone": {"atoms_in_a_cell": {"O": 63, "Y": 42}, "density_g_per_cm3": 5.19, "r²SCAN_permittivity_at_Γ_as_a_median_of_three_cells": {"static": 17.87, "optical": 3.85}, "gap_at_Γ_eV": {"r²SCAN": 4.22, "r²SCAN+rVV10": 4.15, "PBEsol": 3.64, "HSE06": 5.21, "DD-PBE0": 6.03}}, "definitions": "An energy of solution is that of moving one atom from its own crystal (bcc Ba, relaxed in each semilocal method on a dense mesh), or from the vacuum, to the lowest site found in a cell. Any electrons go to or from the middle of that method's gap. A real contact sets another Fermi level, and each eV higher adds the charge × 1 eV, so a negative energy needn't mean that the metal dissolves. A charge is the whole cell's, and needn't be the guest's oxidation state. Its images are corrected by Kumagai and Oba's scheme. Charges from 0 to +2 were tried. A learned potential relaxed over 100 starts in a cell, in its voids and its bonds, and at each charge r²SCAN relaxed the lowest few and some others. In cell 2 r²SCAN also started from low sites found there for Ca. The guest replaces no atom, so a slow reaction with the film could end lower. A charge has values only if r²SCAN leaves no loose electron, hole or spin in the film in at least half of the cells, though the film's own bonds may take up or give a pair of electrons. A level under 0 or over the gap lies in a band. Two of the film's atoms count as bonded up to 0.33 Å over their covalent radii's sum, unless both are Si, Ge, B or P and they share two or more N, O or C neighbours. A bond is listed as broken or made only if their distance also changes by over 0.5 Å, and a metal's contacts with metals, Si or Ge aren't listed.", "stablest_charge_at_mid-gap": {"r²SCAN": "+2", "r²SCAN+rVV10": "+2", "PBEsol": "+2", "HSE06": "+2", "DD-PBE0": "+2"}, "its_mean_energy_of_solution_eV": {"from_its_crystal": {"r²SCAN": -1.98, "r²SCAN+rVV10": -2.38, "PBEsol": -2.46}, "from_the_free_atom": {"r²SCAN": -3.99, "r²SCAN+rVV10": -4.58, "PBEsol": -4.58, "HSE06": -4.12, "DD-PBE0": -4.23}}, "references'_moments_μB": {"an_atom_of_its_crystal": {"r²SCAN": 0.0, "r²SCAN+rVV10": 0.1, "PBEsol": 0.0}}, "methods_agree_on": {"the_sign_from_its_crystal": true, "the_sign_from_the_free_atom": true}, "by_charge": {"+2": {"mean_from_its_crystal_eV": {"r²SCAN": -1.98, "r²SCAN+rVV10": -2.38, "PBEsol": -2.46}, "mean_from_the_free_atom_eV": {"r²SCAN": -3.99, "r²SCAN+rVV10": -4.58, "PBEsol": -4.58, "HSE06": -4.12, "DD-PBE0": -4.23}, "r²SCAN_lowest_sites": {"cell 2": {"from_its_crystal_eV": -1.98, "charge_correction_in_that_eV": 0.4, "film's_bonds_changed": {"broken": {"Y–O": 9}, "made": {"Y–O": 9}}, "neighbours_Å": "O 2.56, O 2.59, O 2.74, O 2.76, O 2.81, O 2.83, O 2.97, O 3.01", "guest's_Bader_charge_e": 1.51, "cell's_moment_μB": 0, "atoms_within_3.6_Å_of_the_guest_xyz": "O 1.00 -2.00 1.26; O -1.40 -1.62 -1.45; O 1.00 1.16 2.28; O 1.17 2.47 -0.41; O 1.65 -0.33 -2.25; O -1.95 -1.16 1.69; O -1.70 2.00 1.40; O -1.91 1.62 -1.67; Y 2.74 -0.87 1.93; Y 0.28 -2.01 -2.86; Y 0.27 3.19 1.44; Y -0.91 0.66 3.37; Y 2.98 1.47 -1.37"}}}}, "charges_with_no_value": {"0": "In r²SCAN an electron lies in the film, away from the guest, in most or all of the cells.", "+1": "In r²SCAN an electron lies in the film, away from the guest, in most or all of the cells."}, "run_times": ["the guest's starting places, by geometry alone: 6 s on 4 vCPUs (AMD EPYC 9755).", "relaxations with a learned potential, and not DFT, 6 runs (106 atoms): 5 to 21 s each on one shared H100.", "relaxations at each charge, in r²SCAN at the searches' cutoff, in our DFT code (106 atoms): 35 s on one H100.", "relaxations at each charge, in r²SCAN at the searches' cutoff, in our DFT code, 3 runs (106 atoms): 41 to 191 s each on 4 vCPUs (AMD EPYC 9755).", "single points in r²SCAN, then r²SCAN+rVV10, then PBEsol, with the search for lower states, in our DFT code, 4 runs (105 to 106 atoms): 120 to 446 s each on 8 vCPUs (AMD EPYC, AMD EPYC 9755).", "single points in HSE06, then DD-PBE0, with the search for lower states, in our DFT code (105 atoms): 14 s on one H200.", "relaxations of the film with the guest taken out, in r²SCAN at the searches' cutoff, in our DFT code (105 atoms): 542 s on 4 vCPUs (AMD EPYC 9755).", "single points in r²SCAN, with the search for lower states, in our DFT code (105 atoms): 233 s on 8 vCPUs (AMD EPYC 9755).", "single points in HSE06, then DD-PBE0, with the search for lower states, in our DFT code, 3 runs (106 atoms): 24 to 51 s each on one H100.", "the free atom in r²SCAN, in our DFT code (1 atoms): 441 s on 8 vCPUs (AMD EPYC).", "the free atom in r²SCAN+rVV10, in our DFT code (1 atoms): 303 s on 8 vCPUs (AMD EPYC).", "the free atom in PBEsol, in our DFT code (1 atoms): 15 s on 8 vCPUs (AMD EPYC).", "the free atom in HSE06, in our DFT code (1 atoms): 33 s on 8 vCPUs (AMD EPYC).", "the free atom in DD-PBE0, in our DFT code (1 atoms): 50 s on 8 vCPUs (AMD EPYC 9755).", "the guest's own crystal, relaxed in r²SCAN, in our DFT code (1 atoms): 53 s on 8 vCPUs (AMD EPYC).", "the guest's own crystal, relaxed in r²SCAN+rVV10, in our DFT code (1 atoms): 241 s on 8 vCPUs (AMD EPYC).", "the guest's own crystal, relaxed in PBEsol, in our DFT code (1 atoms): 17 s on 8 vCPUs (AMD EPYC)."]}